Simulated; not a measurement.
{"formula": "Ca7Ag2Au2", "space_group": "Imm2", "property": "orbital make-up of the electronic states", "method": {"name": "r²SCAN, with Löwdin's projections of the states", "program": "our DFT code", "known_error": "In our tests on 61 crystals, our DFT code and VASP agreed within 0.05 eV on a centre and 1 point on a share nine times in ten, but another choice of orbitals often changes a share by 10 to 60% of itself, and typically moves a centre by 0.1 eV, or by 0.3 for an early metal's d and 0.7 for a metal's p."}, "notes": ["Our DFT code projects the states on free atoms' orbitals, made orthogonal by Löwdin's method, and our own script averages over energy, so counts and shares are approximate.", "A shell's centre is the mean energy of the middle 80% of its filled states, over all its element's atoms, and its marks are the means around their 10% and 90% points. Its count includes its share of the bonds, so a formally empty shell has one too.", "Energies are from the Fermi level, and states are counted down to −12 eV. A shell may have gaps between its marks, so its centre is a mean and needn't be a level. Weight in a distant band can pull a mark far out, and the centre too.", "Densities of states are of both spins, and are converged to about 5%, except beside narrow peaks and in dips. Those at the Fermi level are averaged over about 0.1 eV, so beside a steep edge they take in its tail.", "The empty d shell of Ca is projected on for the shares, and not for the counts.", "The d shell of Ca is wide enough to take in part of the neighbours' states, so its weight at the Fermi level can be too high.", "These states are calculated without spin–orbit coupling, which would split Au 5d."], "caution": "Some of these results are doubtful; see the notes after them.", "values": {"filled_shells": {"Ag 4d": {"electrons_per_atom": 9.9, "centre_eV": -5.12, "lower_mark_eV": -5.3, "upper_mark_eV": -4.9}, "Au 5d": {"electrons_per_atom": 9.9, "centre_eV": -4.85, "lower_mark_eV": -5.0, "upper_mark_eV": -4.6}}, "states_at_the_fermi_level_per_eV_per_atom": 0.67, "mean_states_per_eV_per_atom_in_ranges_from_the_fermi_level": {"−1.5 to 0 eV": 0.48, "−0.3 to 0 eV": 0.59, "0 to 0.3 eV": 0.72, "0 to 1.5 eV": 0.89}, "shares_at_the_fermi_level_percent": {"Ca 3d": 52, "Au 5d": 1, "Ag 4d": 1, "the rest": 47}, "states_at_the_fermi_level_per_eV_per_atom_of_its_element": {"Ca 3d": 0.54, "Ag 4d": 0.026, "Au 5d": 0.033}}, "structure": {"cell": {"a": 4.25, "b": 15.786, "c": 9.694}, "sites": [["Ca", "2a", 0, 0, 0], ["Ca", "4d", 0, 0.1094, 0.4029], ["Ca", "4d", 0, 0.3176, 0.6177], ["Ca", "4d", 0, 0.3696, 0.2311], ["Ag", "4d", 0, 0.2372, 0.913], ["Au", "2a", 0, 0, 0.6694], ["Au", "2b", 0, 0.5, 0.7313]], "relaxed_in": "r²SCAN", "starting_structure": "a calculated one from the Alexandria database"}, "ground_state": {"method": "r²SCAN", "program": "our DFT code", "energy_above_hull_meV_per_atom": 28, "magnetic_order": "none"}, "notes_on_the_results": {"notes": ["Within 1.5 eV of the Fermi level the density of states, per eV and atom and averaged over about 0.1 eV, is highest (1.06) at +0.85 eV. Within 1.5 eV of the Fermi level it is lowest (0.33) at −0.90 eV.", "The rest of the states lies in shells that aren't named, such as most elements' outer s, or in no orbital, as between the atoms. At the Fermi level it is so large that the named shells are a poor description. Most metals' empty p shells aren't projected on, so their neighbours' counts and shares take in part of that weight."]}, "run_times": {"this_property": ["Our DFT code, r²SCAN single point with density of states, 2 runs (11 atoms, 9×9×9 k-mesh, 17×17×17 k-mesh for the density of states): 3.6 to 4.2 min each on 16 vCPUs (AMD EPYC).", "Of these, the runs added for the analysis of the shells (methods run: r²SCAN) used 68 vCPU-minutes.", "Of these, the runs added for the analysis of the Fermi level (methods run: r²SCAN) used 57 vCPU-minutes.", "A calculation may also rest on runs that weren't added for it."]}}